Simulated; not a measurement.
{"formula": "IrTeI", "space_group": "P2_1/m", "property": "relaxed structure and formation energy", "method": {"name": "r²SCAN+rVV10", "program": "our DFT code", "known_error": "On layered crystals in our tests, it missed measured formation enthalpies by 0.08 eV per atom and volumes by 1.9% on average. Its competing phases and elements may have used any of our builds. Put on one zero, their energies agreed within 0.13 meV per atom in nine of ten, but about one magnetic run in fifty ended in another state."}, "notes": ["A learned potential took the relaxation's first steps, and DFT finished it. No distortion of lower symmetry was looked for, except any that an order of spins or orbitals brings, so the crystal may be unstable against one.", "The values with spin–orbit coupling rest on a further run, with no atom moved. All the others leave it out. In our tests on six compounds, our DFT code and VASP differed by 0.01 eV per atom on average in the coupling's effect on the formation energy.", "The hull is built from a list of measured and predicted phases of these elements, in the same method. Most of those were relaxed by a learned potential and then loosely by DFT, which in a few left the potential's cell as it was.", "In our tests the cohesive energies of 22 transition metals missed by 0.4 eV per atom on average, and a compound carries its elements' errors in proportion.", "The formation energy is relative to fcc Ir, trigonal Te and solid I₂.", "Our list of phases has no other structure of this formula, so none was compared."], "caution": "Some of these results are doubtful; see the notes after them.", "values": {"formation_energy_eV_per_atom": -0.217, "energy_above_hull_meV_per_atom": 57, "cohesive_energy_eV_per_atom": 4.07, "band_gap_eV": 0.84, "gap_is_direct": false, "least_direct_gap_eV": 0.99, "density_g_per_cm3": 8.86, "volume_Å3_per_atom": 27.9, "magnetic_order": "none", "formation_energy_with_spin_orbit_eV_per_atom": -0.184, "band_gap_with_spin_orbit_eV": 0.75, "least_direct_gap_with_spin_orbit_eV": 0.89, "dimensions_of_bonding": 2, "is_polar": false, "nearest_neighbours_Å": {"Ir–Te": 2.61, "Ir–I": 2.76}, "neighbours": {"Ir": "3 Te (1 at 2.61 and 2 at 2.62 Å) and 3 I (2 at 2.76 and 1 at 2.78 Å) [IrTe₃I₃ octahedron, angles 84 to 97°]", "Te": "3 Ir (1 at 2.61 and 2 at 2.62 Å)", "I": "3 Ir (2 at 2.76 and 1 at 2.78 Å)"}, "shortest_distances_of_other_pairs_Å": {"Ir–Ir": 3.9}, "lowest_mixture_of_other_formulas": [{"formula": "IrTe2I", "space_group": "Pca2_1", "share_of_atoms": 0.667, "formation_energy_eV_per_atom": -0.345, "structure_is_from": "our own calculations"}, {"formula": "IrI3", "space_group": "C2/m", "share_of_atoms": 0.222, "formation_energy_eV_per_atom": -0.197, "structure_is_from": "the Materials Project"}, {"formula": "Ir", "share_of_atoms": 0.111}], "energy_above_that_mixture_meV_per_atom": 57}, "structure": {"cell": {"a": 6.125, "b": 3.914, "c": 6.985, "beta": 91.29}, "sites": [["Ir", "2e", 0.0054, 0.25, 0.2412], ["Te", "2e", 0.782, 0.25, 0.9192], ["I", "2e", 0.2407, 0.25, 0.5863]], "relaxed_in": "r²SCAN+rVV10", "before_relaxation": {"source": "a calculated one from the Alexandria database", "space_group": "P2_1/m", "cell": {"a": 6.816, "b": 3.957, "c": 7.057, "beta": 90.92}, "sites": [["Ir", "2e", 0.0026, 0.25, 0.2415], ["Te", "2e", 0.806, 0.25, 0.9188], ["I", "2e", 0.2175, 0.25, 0.5831]]}}, "notes_on_the_results": {"notes": ["Through its 3 Te and 3 I, Ir shares edges with 6 Ir.", "The strongest bonds, judged by their lengths, form layers, and the shortest contact between those is I–I at 3.94 Å.", "No moments survive from a start with parallel spins.", "The band gap is indirect, from a point near k = (0.29, 0, 0.39) to a point near k = (0.3, 0, −0.45). At their nearest, the two edges' k-points lie 0.15 Å⁻¹ apart. The least direct gap lies at a point near k = (0.29, 0, −0.5). Here k is in the reciprocal axes of the conventional cell.", "In our tests on compounds of Rh, Ir, Pd, Pt or Au with oxygen or a halogen, so narrow a gap in r²SCAN+rVV10 was typically 45 to 65% narrower than HSE06's, which may itself be too wide."]}, "run_times": {"relaxation_and_ground_state": ["The learned potential PET-MAD, first guess at the structure, which DFT may not use (6 atoms): 9 s on 4 vCPUs (AMD EPYC).", "Our DFT code, r²SCAN+rVV10 single point, 2 runs (6 atoms): 10 s (72 k-points) and 38 s (48 k-points, spin-polarised) on 4 vCPUs (Intel Xeon).", "Our DFT code, r²SCAN+rVV10 relaxation (6 atoms, 48 k-points, 8 steps): 21 s on 4 vCPUs (AMD EPYC).", "Our DFT code, r²SCAN+rVV10 relaxation (6 atoms, 216 k-points, 6 steps): 17 s on 16 vCPUs (Intel Xeon).", "Our DFT code, r²SCAN+rVV10 single point with band energies (6 atoms, 144 k-points, bands at 220 k-points): 4 s on 16 vCPUs (AMD EPYC).", "Our DFT code, r²SCAN+rVV10 single point with band energies, 2 runs (6 atoms, 144 k-points): 13 s (bands at 36 k-points) and 34 s (bands at 15 k-points) on 4 vCPUs (Intel Xeon).", "Our DFT code, r²SCAN+rVV10+SOC single point with band energies (6 atoms, 72 k-points, bands at 16 k-points): 9 s on 16 vCPUs (Intel Xeon).", "Together these used 16 vCPU-minutes."]}}